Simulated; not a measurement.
{"formula": "CsSnSeS2", "space_group": "P-1", "property": "effective masses", "method": {"name": "r²SCAN+rVV10 without spin–orbit coupling or phonons, as the bare bands' conductivity masses, averaged over each edge's carriers at 300 K", "program": "Our DFT code and BoltzTraP2 26.3.1", "known_error": "In our tests against HSE06 with spin–orbit coupling, r²SCAN's mean masses were 8% off for the electrons of 12 semiconductors and 13% off for the holes of nine, which were mostly too light."}, "notes": ["A carrier's mass is the harmonic mean over directions.", "The distance to the next band is the least at one k-point, among the states within 0.1 eV of the edge.", "Coordinates of k are in the reciprocal axes of the conventional cell.", "The remaining notes are on the crystal's structure and ground state.", "The gap in r²SCAN+rVV10 is typically 20 to 30% too narrow, by our tests."], "values": {"electron_mass_mₑ": 0.73, "electron_masses_by_direction_mₑ": {"at 15° from b": 0.35, "at 13° from a": 1.4, "at 7° from the normal to the ab plane": 2.0}, "electron_density_of_states_mass_mₑ": 0.93, "effective_density_of_conduction_states_at_300_K_per_cm3": 2.2e+19, "conduction_bottom_at": "zone-boundary point k = (0, 0, 0.5)", "distance_to_the_next_conduction_band_eV": 0.56, "hole_mass_mₑ": 2.6, "hole_masses_by_direction_mₑ": {"at 19° from [111]": 1.3, "at 16° from [01−1]": 3.5, "at 10° from [1−1−1]": 10}, "hole_density_of_states_mass_mₑ": 3.0, "effective_density_of_valence_states_at_300_K_per_cm3": 1.3e+20, "valence_top_at": "zone-boundary point k = (0.5, 0, −0.5)", "distance_to_the_next_valence_band_eV": 0.4}, "structure": {"cell": {"a": 6.856, "b": 7.946, "c": 6.918, "alpha": 93.35, "beta": 109.93, "gamma": 115.31}, "sites": [["Cs", "2i", 0.233, 0.3725, 0.1738], ["Sn", "2i", 0.2276, 0.9325, 0.5187], ["Se", "2i", 0.19, 0.6153, 0.6283], ["S", "2i", 0.222, 0.2057, 0.6869], ["S", "2i", 0.3344, 0.9481, 0.2191]], "relaxed_in": "r²SCAN+rVV10", "starting_structure": "a calculated one, made by putting other elements into a structure from the Materials Project or the Crystallography Open Database and relaxing it with the learned potential PET-OMat"}, "ground_state": {"method": "r²SCAN+rVV10", "program": "our DFT code", "energy_above_hull_meV_per_atom": 0, "magnetic_order": "none"}, "repeats": [{"of": "a calculation of effective masses", "report": ["Carrier masses, on the structure that our DFT code relaxed, by BoltzTraP2 on VASP's bands in r²SCAN+rVV10 without spin–orbit coupling, whose gap is 1.77 eV. They are averaged over the carriers in all of a band edge's valleys at 300 K, with one relaxation time. Below, k is in the reciprocal axes of the conventional cell.", "Electrons, whose edge lies at the zone-boundary point k = (0, 0, 0.5): 0.35 mₑ at 15° from b, 1.35 at 13° from a and 2.05 at 7° from the normal to the ab plane, with a harmonic mean of 0.73. Their density-of-states mass, with all bands and valleys, is 0.93 mₑ. At the edge's own wavevector, the next band lies 0.92 eV higher. Among the states within 0.1 eV of the edge, that vertical distance falls to about 0.55 eV.", "Holes, whose edge lies at the zone-boundary point k = (0.5, 0, −0.5): 1.28 mₑ at 19° from [111], 3.50 at 15° from [01−1] and 10.3 at 10° from [1−1−1], with a harmonic mean of 2.58. Their density-of-states mass, with all bands and valleys, is 3.01 mₑ. At the edge's own wavevector, the next band lies 0.76 eV lower. Among the states within 0.1 eV of the edge, that vertical distance falls to about 0.40 eV.", "Each run chooses its own uniform k-mesh, which here has 180 points, so part of any difference from another run may be the mesh's."], "run_times": {"this_calculation": ["BoltzTraP2, band interpolation and Boltzmann transport (10 atoms, 4 bands, 598 irreducible k-points): 6 s on 4 vCPUs (AMD EPYC)."]}}], "run_times": {"this_property": ["Our DFT code, r²SCAN+rVV10 single point with band energies, 5 runs (10 atoms, 36 k-points): from 14 s (bands at 282 k-points) to 22 s (bands at 320 k-points) on 16 vCPUs (Intel Xeon), summing to 93 s.", "BoltzTraP2, band interpolation and Boltzmann transport (10 atoms, 4 bands, 598 irreducible k-points): 9 s on 4 vCPUs (AMD EPYC).", "Together these used 25 vCPU-minutes."]}}